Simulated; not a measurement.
{"formula": "KGaF4", "space_group": "Cmcm", "property": "refractive index and optical absorption", "method": {"name": "r²SCAN by independent particles, moved to HSE06's gap, without excitons, local fields, phonons or spin–orbit coupling", "program": "dft", "known_error": "In our tests on 54 crystals with direct gaps over 1.2 eV, it missed the refractive index measured below the gap by 3% on average, while Abbe numbers were about a quarter too high, and absorption near the edge was often only half the measured."}, "notes": ["The onsets rest on HSE06's gap, which is too narrow in such halides, and leave out excitons, which lower a real edge and so take back part of that error. In our tests on five, that gap lay from 1.5 eV under the measured edge of absorption to 0.3 above it.", "The remaining notes are on the crystal's structure and ground state.", "The gap of a halide in r²SCAN is typically 25 to 35% too narrow, by our tests."], "values": {"refractive_index_at_long_wavelengths": 1.41, "electronic_permittivity": 1.97, "refractive_index_at_589_nm": 1.41, "refractive_index_at_589_nm_by_polarisation": {"along a": 1.41, "along b": 1.42, "along c": 1.41}, "birefringence_at_long_wavelengths": 0.008, "birefringence_at_589_nm": 0.008, "abbe_number": 100, "onset_of_direct_absorption_at_1_per_μm_eV": 8.28, "onset_above_band_gap_eV": 0.32, "onset_of_direct_absorption_at_10_per_μm_eV": 8.95, "direct_absorption_at_589_nm_per_μm": 0, "efficiency_of_an_ideal_solar_cell_0.5_μm_thick_by_direct_absorption_percent": 0.0}, "structure": {"cell": {"a": 3.873, "b": 12.07, "c": 7.532}, "sites": [["K", "4c", 0, 0.2718, 0.25], ["Ga", "4a", 0, 0, 0], ["F", "4b", 0, 0.5, 0], ["F", "4c", 0, 0.0368, 0.25], ["F", "8f", 0, 0.1485, 0.548]], "relaxed_in": "r²SCAN", "starting_structure": "a calculated one from the Open Quantum Materials Database"}, "ground_state": {"method": "r²SCAN", "program": "dft", "energy_above_hull_meV_per_atom": 0, "magnetic_order": "none"}, "notes_on_the_results": {"notes": ["Every transition is moved up by 1.47 eV, which makes the least direct gap 8.19 eV, as in HSE06. The band gap in HSE06 is 7.96 eV, and without phonons nothing is absorbed between the two.", "The transition across r²SCAN's least direct gap, at Γ, is allowed: its Kane energy 2|p|²/m is 1.08 eV, as a mean over polarisations (0.00 along a, 0.00 along b and 3.2 along c). Another strong transition lies only 0.14 eV higher, and isn't counted.", "Some polarisation reaches 1 per μm at 8.20 eV, and at 8.59 eV all of them do, a spread of 0.39 eV. By axis, it is first reached at 8.34 eV along a, 8.59 eV along b and 8.20 eV along c.", "Up to 15 eV, the mean ε₂, smoothed by 0.1 eV, has a peak of 1.5 at 14.1 eV."]}, "run_times": {"this_property": ["HSE06 single point with band energies (12 atoms, 45 k-points, bands at 6 k-points): 15 s on 16 vCPUs (Intel Xeon).", "r²SCAN single point with independent-particle optics (12 atoms, 96 k-points, 93 bands, k·p interpolation between the k-points): 45 s on 4 vCPUs (Intel Xeon).", "r²SCAN single point with independent-particle optics (12 atoms, 96 k-points, 1 k-point for the optics, 28 empty bands): 19 s on 4 vCPUs (Intel Xeon).", "Together these used 8.3 vCPU-minutes."]}}